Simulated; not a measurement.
{"property": "hyperfine couplings of a paramagnetic defect, as ESR and ENDOR would see them", "host": "β-Si₃N₄", "formula": "Si3N4", "defect": "Mn on a site of Si", "symbol": "Mn_Si", "charge": -2, "spin_S": "5/2", "method": "Every coupling is calculated by DFT, and not measured, in the plane-wave PAW program VASP 6.6.1 (a patched build), with the tensors as in Szász, Hornos, Marsman and Gali (Phys. Rev. B 88, 075202). Each is under its method's name: the screened hybrid HSE06; DD-PBE0, an unscreened hybrid with a share of 1/ε∞ = 0.248 of exact exchange (with ε∞ from r²SCAN in our DFT code); the meta-GGA r²SCAN; or the GGA PBEsol. With less exact exchange a trapped carrier tends to spread further. The cell has 168 sites, on r²SCAN's lattice from our DFT code, with the Γ point alone, a cutoff of 400 eV and the PAW files Mn_pv, N and Si_GW. The starting structure and the spin came from an earlier search over sites, shapes and spins, in r²SCAN and HSE06 in our DFT code. HSE06 relaxed it at that spin, aiming at forces under 0.05 eV/Å. Each method was then made self-consistent at that one structure and spin, from HSE06's orbitals. The contact term includes VASP's perturbative term for the core's polarisation at Mn and N, which VASP finds with a GGA's potential in every method. It leaves out the frozen core's polarisation at Si. No zero-field splitting is given, since this method can't give one for spins on heavier atoms or on separate anions. The calculation is scalar-relativistic, with no spin–orbit coupling, and so has no g shift and no orbital term. It has no vibrations either. Nuclear spins, moments and abundances are from EasySpin's table, after Stone (IAEA INDC(NDS)-0658 and 0650).", "lab_check": "For transition-metal guests' own nuclei, the method missed its check against 28 measured couplings: HSE06's median error in a coupling's size was 39%, with 8 within 30%. DD-PBE0's was 39%, r²SCAN's 51% and PBEsol's 48%. Even the 16 d³ and d⁵ ions of V to Fe, which have little orbital moment, were all too small in size in HSE06, by 30 to 57%. The 5 d⁷ and d⁸ ions of Co, Ni and Cu, whose orbital term is left out, were all too large, by 15 to 216%. For nuclei other than transition-metal guests' own, the method passed its check against 73 measured couplings of 45 centres: HSE06's median error in a coupling's size was 7%, with 65 within 30%. DD-PBE0's was 7%, r²SCAN's 10% and PBEsol's 19%. HSE06's median error in 16 measured quadrupole couplings' sizes was 8%, and 58 of 71 centres had the point group of their source's model. Signs weren't checked, and many of the measured values were read from abstracts or from others' tables. Another 8 measured centres have no finished calculation.", "known_error": "In tests in HSE06 on a few centres, the largest coupling of the atom with the most spin changed by up to 7% in a cell twice as large (5 centres, in SiC, AlN, Si₃N₄ and HfO₂), by up to 3% with a higher cutoff and finer grids (9 centres), and by under 1% when relaxed further (10). In the first two of those tests, weaker couplings changed by up to 11% and 6%. All of those were at the Γ point. For five more centres in smaller cells of InGaZnO₄, In₂O₃ and ZnO, three of them at a mean-value point, the higher cutoff and finer grids changed none by over 4%. In narrower gaps the spin reaches further, and the errors are larger: for Se⁺ in Si, in PBEsol, 512 sites on a mesh changed the nearest Si's coupling by about 20%, and a weaker one by over a factor of two. Each PAW file was tested on a few small radicals or free ions, against all-electron X2C in PySCF in the same functional, with the coupling's operator by our own code. Each isotope below has VASP's error in a for the worst test with s-like spin, and for the worst with pure p or d spin, whose a comes from polarisation alone, where there was such a test. Those errors are percentages of the all-electron HSE06 value, and a positive one lies on the side away from zero. With p or d spin, much of r²SCAN's and PBEsol's difference from HSE06 in a is this error in the core's treatment, so b and the atoms' spins compare the functionals more fairly. The field gradients weren't tested in that way. Quadrupole couplings of B, Zn, Ga, Ge and In may be somewhat off. Searching 47 defects again, with three times the random moves, found a state that was over 0.1 eV lower at 5 of their 154 stable charges (3%), all in oxides.", "definitions": "Couplings are for H = S·A·I, with the state's whole spin S, and include the sign of the isotope's magnetic moment. The isotropic part a is the contact term. The axial part b is half of the dipolar principal value of largest size, so an axial tensor has a + 2b along its axis and a − b across it. At g = 2, 28.0 MHz splits a line by 1 mT. Vzz is the electric field gradient's principal value of largest size, and η is |Vxx − Vyy|/|Vzz|. In the methods other than HSE06, b and Vzz are from the principal values whose axes lie nearest to HSE06's. An atom's spin is the net spin, in electrons, of all the space that is nearer to it than to any other atom, so a vacancy's is shared among its neighbours. The parts by angular momentum are those within its PAW sphere, which misses much of a diffuse orbital and can take in some of a neighbour's. Places are in Å from the defect's middle. They and the axes are in the Cartesian frame of the primitive cell below. A small v is a vacancy.", "notes": ["Spin lies in the d shell of Mn. Except in high-spin d⁵ and octahedral d³, the missing orbital term can change its couplings by up to a factor of three, or even their sign."], "structure_in_HSE06": {"in_words": "One Mn lies on a 4-fold site of Si, with 4 N at 1.97 to 1.99 Å.", "atoms_as_element_x_y_z_spin": ["Mn 0.00 0.00 0.00 4.47", "N 0.87 0.53 -1.69 0.07", "N 0.87 0.53 1.69 0.07", "N -1.83 0.76 0.00 0.08", "N -0.33 -1.96 0.00 0.07"]}, "spin_on_all_atoms_by_element": {"HSE06": {"Mn": 4.47, "N": 0.39, "Si": 0.14}, "DD-PBE0": {"Mn": 4.47, "N": 0.4, "Si": 0.14}, "r²SCAN": {"Mn": 4.38, "N": 0.46, "Si": 0.16}, "PBEsol": {"Mn": 4.24, "N": 0.56, "Si": 0.2}}, "isotopes": {"⁵⁵Mn": {"I": "5/2", "γ/2π_MHz/T": 10.529, "Q_barn": 0.33, "natural_abundance_percent": 100.0, "tests_on_radicals": {"with pure d spin": {"all_electron_a_in_HSE06_MHz": -291, "VASP's_error_percent": {"HSE06": -9, "r²SCAN": 13, "PBEsol": 0}}}}, "²⁹Si": {"I": "1/2", "γ/2π_MHz/T": -8.465, "natural_abundance_percent": 4.6832, "tests_on_radicals": {"with s-like spin": {"all_electron_a_in_HSE06_MHz": -416, "VASP's_error_percent": {"HSE06": 1, "r²SCAN": -5, "PBEsol": 2}}, "with pure p spin": {"all_electron_a_in_HSE06_MHz": -145, "VASP's_error_percent": {"HSE06": 3, "r²SCAN": -15, "PBEsol": 8}}, "VASP's_error_in_b_in_HSE06_percent": -1}}, "¹⁴N": {"I": "1", "γ/2π_MHz/T": 3.078, "Q_barn": 0.02044, "natural_abundance_percent": 99.632, "tests_on_radicals": {"with s-like spin": {"all_electron_a_in_HSE06_MHz": 127, "VASP's_error_percent": {"HSE06": 2, "r²SCAN": 13, "PBEsol": 5}}, "with pure p spin": {"all_electron_a_in_HSE06_MHz": 26.2, "VASP's_error_percent": {"HSE06": 6, "r²SCAN": 67, "PBEsol": 22}}, "VASP's_error_in_b_in_HSE06_percent": 3}}}, "about_the_shells": "No symmetry was imposed on the runs. The approximate point group has those of the crystal's operations that keep the nearby atoms within 0.07 Å (0.2 Å in a flexible network, if its bonds match), and the main spins and their couplings within 15%, in HSE06 or on a mesh if one was run. Spins and tensors are averaged over it, since the supercell and its k-point often have less symmetry than the defect. Where they split like nuclei by more than that, the group found is too low. A shell is the nuclei of one element that lie about as far from the defect's middle and whose principal values match within about 5% of the largest, by symmetry or by chance. Its values are their mean, and its place, neighbours and axis are those of one of them. Only the defect's own atoms, those with the most spin and the most strongly coupled are given, and none that lies nearly as close to the defect's image in the next cell. The values are for one frozen structure, whose spin can be gathered on fewer atoms than ESR finds. A real centre that hops or tunnels between like distortions shows their average, and one on another of the host's sites may differ.", "approximate_point_group": "Cs", "shells": [{"nucleus": "⁵⁵Mn", "count": 1, "role": "the defect's own and the one with the most spin in HSE06", "place_Å": "0.00 0.00 0.00", "neighbours": "4 N at 1.97 to 1.99 Å", "spin_on_each_atom": {"HSE06": 4.471, "DD-PBE0": 4.469, "r²SCAN": 4.381, "PBEsol": 4.236}, "spin_in_its_sphere_in_HSE06": {"s": 0.026, "p": 0.078, "d": 4.247}, "isotropic_a_MHz": {"HSE06": -111, "DD-PBE0": -112, "r²SCAN": -81.6, "PBEsol": -90.1}, "core's_part_of_a_in_HSE06_MHz": -220, "axial_b_MHz": {"HSE06": -1.2, "DD-PBE0": -1.2, "r²SCAN": -1.32, "PBEsol": -1.82}, "principal_values_in_HSE06_MHz": [-113, -111, -108], "quadrupole_coupling_eQVzz/h_MHz": {"HSE06": 13.2, "DD-PBE0": 13.2, "r²SCAN": 13.7, "PBEsol": 13.5}, "η_in_HSE06": 0.41}, {"nucleus": "²⁹Si", "count": 2, "place_Å": "2.17 1.52 1.49", "from_the_nearest_atom_with_the_most_spin_Å": 3.04, "neighbours": "4 N at 1.65 to 1.76 Å", "spin_on_each_atom": {"HSE06": 0.014, "DD-PBE0": 0.014, "r²SCAN": 0.016, "PBEsol": 0.02}, "spin_in_its_sphere_in_HSE06": {"s": 0.002, "p": 0.004, "d": 0.004}, "isotropic_a_MHz": {"HSE06": -4.49, "DD-PBE0": -4.52, "r²SCAN": -5.34, "PBEsol": -6.09}, "axial_b_MHz": {"HSE06": -0.54, "DD-PBE0": -0.54, "r²SCAN": -0.52, "PBEsol": -0.51}, "principal_values_in_HSE06_MHz": [-5.57, -4.11, -3.8], "axis_of_b_in_HSE06": "0.79 0.50 0.36"}, {"nucleus": "²⁹Si", "count": 2, "place_Å": "-2.53 1.15 1.44", "from_the_nearest_atom_with_the_most_spin_Å": 3.13, "neighbours": "4 N at 1.65 to 1.76 Å", "spin_on_each_atom": {"HSE06": 0.014, "DD-PBE0": 0.014, "r²SCAN": 0.016, "PBEsol": 0.02}, "spin_in_its_sphere_in_HSE06": {"s": 0.002, "p": 0.004, "d": 0.005}, "isotropic_a_MHz": {"HSE06": -3.61, "DD-PBE0": -3.64, "r²SCAN": -4.29, "PBEsol": -4.86}, "axial_b_MHz": {"HSE06": -0.48, "DD-PBE0": -0.48, "r²SCAN": -0.47, "PBEsol": -0.46}, "principal_values_in_HSE06_MHz": [-4.57, -3.34, -2.93], "axis_of_b_in_HSE06": "0.77 -0.37 -0.53"}, {"nucleus": "²⁹Si", "count": 3, "place_Å": "-0.07 0.02 -2.94", "from_the_nearest_atom_with_the_most_spin_Å": 2.94, "neighbours": "4 N at 1.64 to 1.75 Å", "spin_on_each_atom": {"HSE06": 0.016, "DD-PBE0": 0.016, "r²SCAN": 0.018, "PBEsol": 0.023}, "spin_in_its_sphere_in_HSE06": {"s": 0.002, "p": 0.004, "d": 0.004}, "isotropic_a_MHz": {"HSE06": -3.46, "DD-PBE0": -3.48, "r²SCAN": -4.13, "PBEsol": -4.65}, "axial_b_MHz": {"HSE06": -0.52, "DD-PBE0": -0.52, "r²SCAN": -0.49, "PBEsol": -0.48}, "principal_values_in_HSE06_MHz": [-4.49, -3.1, -2.79], "axis_of_b_in_HSE06": "0.07 0.06 1.00"}, {"nucleus": "²⁹Si", "count": 1, "place_Å": "-1.89 -2.45 0.00", "from_the_nearest_atom_with_the_most_spin_Å": 3.1, "neighbours": "4 N at 1.64 to 1.75 Å", "spin_on_each_atom": {"HSE06": 0.013, "DD-PBE0": 0.013, "r²SCAN": 0.015, "PBEsol": 0.018}, "spin_in_its_sphere_in_HSE06": {"s": 0.001, "p": 0.004, "d": 0.004}, "isotropic_a_MHz": {"HSE06": -2.58, "DD-PBE0": -2.6, "r²SCAN": -3.11, "PBEsol": -3.5}, "axial_b_MHz": {"HSE06": -0.45, "DD-PBE0": -0.45, "r²SCAN": -0.42, "PBEsol": -0.4}, "principal_values_in_HSE06_MHz": [-3.48, -2.2, -2.07], "axis_of_b_in_HSE06": "0.71 0.70 0.00"}, {"nucleus": "¹⁴N", "count": 1, "place_Å": "-0.33 -1.96 0.00", "from_the_nearest_atom_with_the_most_spin_Å": 1.99, "neighbours": "2 Si at 1.64 Å and 1 Mn at 1.99 Å", "spin_on_each_atom": {"HSE06": 0.074, "DD-PBE0": 0.074, "r²SCAN": 0.086, "PBEsol": 0.102}, "spin_in_its_sphere_in_HSE06": {"s": 0.001, "p": 0.017}, "isotropic_a_MHz": {"HSE06": 1.12, "DD-PBE0": 1.13, "r²SCAN": 1.93, "PBEsol": 1.16}, "core's_part_of_a_in_HSE06_MHz": -0.3, "axial_b_MHz": {"HSE06": 0.45, "DD-PBE0": 0.45, "r²SCAN": 0.49, "PBEsol": 0.49}, "principal_values_in_HSE06_MHz": [2.02, 0.87, 0.46], "axis_of_b_in_HSE06": "0.16 0.99 0.00", "quadrupole_coupling_eQVzz/h_MHz": {"HSE06": 1.44, "DD-PBE0": 1.45, "r²SCAN": 1.37, "PBEsol": 1.19}, "η_in_HSE06": 0.48}, {"nucleus": "¹⁴N", "count": 1, "place_Å": "-1.83 0.76 0.00", "from_the_nearest_atom_with_the_most_spin_Å": 1.98, "neighbours": "2 Si at 1.65 Å and 1 Mn at 1.98 Å", "spin_on_each_atom": {"HSE06": 0.08, "DD-PBE0": 0.08, "r²SCAN": 0.093, "PBEsol": 0.11}, "spin_in_its_sphere_in_HSE06": {"s": 0.001, "p": 0.019}, "isotropic_a_MHz": {"HSE06": 0.95, "DD-PBE0": 0.96, "r²SCAN": 1.84, "PBEsol": 0.86}, "core's_part_of_a_in_HSE06_MHz": -0.34, "axial_b_MHz": {"HSE06": 0.35, "DD-PBE0": 0.35, "r²SCAN": 0.36, "PBEsol": 0.35}, "principal_values_in_HSE06_MHz": [1.65, 0.89, 0.32], "quadrupole_coupling_eQVzz/h_MHz": {"HSE06": 1.46, "DD-PBE0": 1.47, "r²SCAN": 1.38, "PBEsol": 1.24}, "η_in_HSE06": 0.87}, {"nucleus": "¹⁴N", "count": 1, "place_Å": "2.49 -1.76 0.00", "from_the_nearest_atom_with_the_most_spin_Å": 3.05, "neighbours": "3 Si at 1.73 to 1.76 Å", "spin_on_each_atom": {"HSE06": 0.017, "DD-PBE0": 0.018, "r²SCAN": 0.019, "PBEsol": 0.023}, "spin_in_its_sphere_in_HSE06": {"s": 0.001, "p": 0.008}, "isotropic_a_MHz": {"HSE06": 0.67, "DD-PBE0": 0.67, "r²SCAN": 0.86, "PBEsol": 0.82}, "core's_part_of_a_in_HSE06_MHz": -0.12, "axial_b_MHz": {"HSE06": 0.31, "DD-PBE0": 0.31, "r²SCAN": 0.33, "PBEsol": 0.33}, "principal_values_in_HSE06_MHz": [1.29, 0.37, 0.35], "axis_of_b_in_HSE06": "0.79 -0.61 0.00", "quadrupole_coupling_eQVzz/h_MHz": {"HSE06": -2.43, "DD-PBE0": -2.43, "r²SCAN": -2.35, "PBEsol": -2.26}, "η_in_HSE06": 0.08}], "agreement_between_methods": {"about": "Each is against HSE06. The overlap is 1 − Σ|s − s′|/Σ(|s| + |s′|) over all atoms, and is 1 where their spins are the same. The counts and the mean are over the shells above that have a principal value of 5 MHz or more in HSE06, and the mean is of the changes' sizes, in the principal value whose axis lies nearest to that of HSE06's largest. DD-PBE0 has nearly HSE06's share of exact exchange in this host, so their agreement is little test.", "DD-PBE0": {"overlap_of_the_atoms'_spins": 1.0, "shells_with_the_same_sign_of_a": "2 of 2", "same_strongest_shell": true, "mean_change_in_the_largest_principal_value_percent": 1}, "r²SCAN": {"overlap_of_the_atoms'_spins": 0.98, "shells_with_the_same_sign_of_a": "2 of 2", "same_strongest_shell": true, "mean_change_in_the_largest_principal_value_percent": 20}, "PBEsol": {"overlap_of_the_atoms'_spins": 0.95, "shells_with_the_same_sign_of_a": "2 of 2", "same_strongest_shell": true, "mean_change_in_the_largest_principal_value_percent": 22}}, "host_crystal": {"space_group": "P6_3/m", "primitive_cell_Å": ["0.0000 0.0000 -2.9061", "3.8027 -6.5865 0.0000", "-7.6055 0.0000 0.0000"], "supercell_matrix": [[0, 2, 1], [0, 1, -1], [-4, -1, 0]], "nearest_image_Å": 13.2}, "run_times": ["a rough start in PBEsol or PBEsol+U, an HSE06 relaxation, and the couplings in HSE06 and then in the three other methods, in VASP (168 atoms): 2,131 s on 16 vCPUs (Intel Xeon)."]}